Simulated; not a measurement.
{"formula": "CeRh3", "space_group": "Pm-3m", "property": "relaxed structure and ground state", "method": {"name": "vdW-DF-cx", "program": "VASP 6.6.1", "in_general": "The crystal is relaxed with density functional theory in VASP, a plane-wave PAW code, using vdW-DF-cx, a nonlocal van der Waals functional, with spin. DFT starts from a learned potential's guess (PET-MAD or PET-OMat) where that lies near the starting structure, and from the starting structure too where the guess goes far. A few collinear magnetic orders are tried wherever a moment survives, and the relaxation keeps the starting symmetry unless such an order lowers it. All this is at 0 K, for perfectly ordered crystals, without zero-point energy, spin–orbit coupling or a Hubbard U. VASP gives the energies, forces and stresses, and our own optimiser moves the atoms and the cell, with the stress corrected for the finite cutoff."}, "notes": ["Ce's 4f electrons are in the valence. Functionals often place such levels poorly, and we haven't tested vdW-DF-cx on them."], "structure": {"cell": {"a": 4.009}, "sites": [["Ce", "1a", 0, 0, 0], ["Rh", "3c", 0, 0.5, 0.5]], "relaxed_in": "vdW-DF-cx", "starting_structure": "a measured one from the Crystallography Open Database", "before_relaxation": {"space_group": "Pm-3m", "cell": {"a": 4.023}, "sites": [["Ce", "1a", 0, 0, 0], ["Rh", "3c", 0, 0.5, 0.5]]}}, "values": {"volume_Å3_per_atom": 16.11, "density_g_per_cm3": 11.57, "formation_energy_eV_per_atom": -0.6, "band_gap_eV": 0.0, "magnetic_order": "none"}, "measured": ["Measured at an unlisted temperature: a = 4.023 Å (Harris et al., Journal of the Less-Common Metals 29, 299, 1972; COD 1524497). The relaxed volume is 1.0% smaller."], "notes_on_the_results": {"notes": ["Relaxed CeRh₃: space group Pm-3m, 4 atoms in the primitive cell, 16.11 Å³ per atom, 11.57 g/cm³", "Neighbours: Ce has 12 Rh at 2.83 Å [cuboctahedron]. Rh has 4 Ce at 2.83 Å and 8 Rh at 2.83 Å [cuboctahedron].", "Formation energy: −0.600 eV per atom, from fcc Ce (space group Fm-3m) and fcc Rh (space group Fm-3m).", "Magnetism: no moments. No lower state came from starting with parallel spins.", "Band gap (vdW-DF-cx): none, so it is a metal. The density of states at the Fermi level, averaged over about 0.1 eV, is 0.81 per eV per atom."]}, "run_times": {"this_calculation": ["VASP, vdW-DF-cx single point, 3 runs (4 atoms, light settings): from 33 s (500 k-points) to 72 s (500 k-points, spin-polarised) on 16 vCPUs, summing to 2.4 min.", "The learned potential PET-OMat, finite-difference Hessian to precondition DFT's relaxation, 2 runs (4 atoms): 9 to 10 s each on 4 vCPUs (AMD EPYC).", "VASP, vdW-DF-cx relaxation, 2 runs (4 atoms, 3 steps): 2.9 min (13×13×13 k-mesh) and 3.4 min (500 k-points) on 16 vCPUs (AMD EPYC).", "VASP, vdW-DF-cx single point with band energies (4 atoms, 686 k-points, bands at 100 k-points): 66 s on 16 vCPUs (AMD EPYC).", "Together these used 2.6 vCPU-hours."]}}